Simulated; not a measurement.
{"formula": "Pd6PtSi", "space_group": "R-3", "property": "plasma frequency and Fermi velocity", "method": {"name": "r²SCAN", "program": "The DFT code and BoltzTraP2 26.3.1", "known_error": "In our tests on 28 metals, its plasma frequencies missed the measured ones by 13% in the median and were mostly too high, most of all in the magnets Fe and FeSn, at 1.7 and 2.6 times the measured."}, "notes": ["BoltzTraP2 interpolated the bands from 2446 irreducible k-points. The sums over the Fermi surface are at 300 K, without spin–orbit coupling. The plasma frequency is Drude's, unscreened. All electrons are taken to have one mean free path λ, which isn't calculated. Correlations that make electrons heavier are left out."], "structure": {"cell": {"a": 7.397, "c": 7.704}, "sites": [["Pd", "18f", 0.0386, 0.2467, 0.6989], ["Pt", "3a", 0, 0, 0], ["Si", "3b", 0, 0, 0.5]], "relaxed_in": "r²SCAN", "starting_structure": "a calculated one from the Alexandria database"}, "values": {"plasma_frequency_eV": 3.69, "rms_fermi_velocity_1e5_m_per_s": 4.03, "resistivity_times_mean_free_path_1e-16_ohm_m2": 16.4, "lowest_plasma_frequency_eV": 3.54, "highest_plasma_frequency_eV": 3.96, "resistivity_times_mean_free_path_along_best_axis_1e-16_ohm_m2": 15.4, "resistivity_times_mean_free_path_along_worst_axis_1e-16_ohm_m2": 17.0}, "ground_state": {"method": "r²SCAN", "program": "dft", "energy_above_hull_meV_per_atom": 81, "magnetic_order": "none"}, "notes_on_the_results": {"notes": ["The plasma frequency is 3.54 eV in the ab plane and 3.96 along c, with a root mean square of 3.69. On their own k-mesh, these sums have 0.49 states per eV and atom at the Fermi level.", "The resistivity times λ is 17.0 × 10⁻¹⁶ Ω m² in the ab plane and 15.4 along c, with a harmonic mean of 16.4."]}, "run_times": {"this_property": ["r²SCAN single point with band energies (8 atoms, 432 k-points, bands at 112 k-points): 36 s on 4 vCPUs (Intel Xeon).", "r²SCAN single point with band energies, 8 runs (8 atoms, 432 k-points): from 10 s (bands at 815 k-points) to 33 s (bands at 870 k-points) on 16 vCPUs, summing to 2.5 min.", "BoltzTraP2, band interpolation and Boltzmann transport, 4 runs (8 atoms, 6 bands): from 13 s (112 irreducible k-points) to 58 s (2,446 irreducible k-points) on 4 vCPUs (AMD EPYC), summing to 99 s.", "Together these used 48 vCPU-minutes."]}}